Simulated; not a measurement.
{"formula": "SrZnSi", "space_group": "P6_3/mmc", "property": "plasma frequency and Fermi velocity", "method": {"name": "r²SCAN", "program": "The DFT code and BoltzTraP2 26.3.1", "known_error": "In our tests on 28 metals, its plasma frequencies missed the measured ones by 13% in the median and were mostly too high, most of all in the magnets Fe and FeSn, at 1.7 and 2.6 times the measured."}, "notes": ["BoltzTraP2 interpolated the bands from 15162 irreducible k-points. The sums over the Fermi surface are at 300 K, without spin–orbit coupling. The plasma frequency is Drude's, unscreened. All electrons are taken to have one mean free path λ, which isn't calculated. Correlations that make electrons heavier are left out.", "The remaining notes are on the crystal's structure and ground state.", "A crystal with this formula and space group has been made, but this one began from another, predicted structure, and needn't have the same arrangement of atoms."], "structure": {"cell": {"a": 4.248, "c": 18.353}, "sites": [["Sr", "2a", 0, 0, 0], ["Sr", "2b", 0, 0, 0.25], ["Zn", "4f", "1/3", "2/3", 0.125], ["Si", "4f", "1/3", "2/3", 0.6241]], "relaxed_in": "r²SCAN", "starting_structure": "a calculated one from the Alexandria database"}, "values": {"plasma_frequency_eV": 2.38, "rms_fermi_velocity_1e5_m_per_s": 4.59, "resistivity_times_mean_free_path_1e-16_ohm_m2": 43.6, "lowest_plasma_frequency_eV": 1.57, "highest_plasma_frequency_eV": 2.69, "resistivity_times_mean_free_path_along_best_axis_1e-16_ohm_m2": 36.2, "resistivity_times_mean_free_path_along_worst_axis_1e-16_ohm_m2": 74.3}, "ground_state": {"method": "r²SCAN", "program": "dft", "energy_above_hull_meV_per_atom": 13, "magnetic_order": "none"}, "notes_on_the_results": {"notes": ["The plasma frequency is 2.69 eV in the ab plane and 1.57 along c, with a root mean square of 2.38. On their own k-mesh, these sums have 0.24 states per eV and atom at the Fermi level.", "The resistivity times λ is 36.2 × 10⁻¹⁶ Ω m² in the ab plane and 74.3 along c, with a harmonic mean of 43.6.", "The remaining notes are on the crystal's structure and ground state.", "The crystal lies 13 meV per atom above another structure of this formula, one from the Materials Project in space group P6_3/mmc too but with its atoms arranged differently."]}, "run_times": {"this_property": ["r²SCAN single point with band energies (12 atoms, 243 k-points, bands at 32 k-points): 24 s on 4 vCPUs (Intel Xeon).", "r²SCAN single point with band energies, 25 runs (12 atoms, 243 k-points): from 8 s (bands at 90 k-points) to 82 s (bands at 1,857 k-points) on 16 vCPUs, summing to 17 min.", "BoltzTraP2, band interpolation and Boltzmann transport, 6 runs (12 atoms, 11 bands): from 5 s (32 irreducible k-points) to 76 s (2,728 irreducible k-points) on 4 vCPUs (AMD EPYC), summing to 1.9 min.", "BoltzTraP2, band interpolation and Boltzmann transport, 2 runs (12 atoms, 11 bands): 5.7 min (7,425 irreducible k-points) and 41 min (15,162 irreducible k-points) on 32 vCPUs (AMD EPYC).", "Together these used 30 vCPU-hours."]}}